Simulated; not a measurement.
{"formula": "Cu2MgO4", "space_group": "I4_1/a", "property": "point defect", "of": {"defect": "Cu on Mg's site"}, "method": {"name": "HSE06 supercell at one k-point, with the atoms held where r²SCAN left them after a search in PBEsol, and corrected for its size", "program": "VASP 6.6.1, with our DFT code for the band gap and the permittivities, and pydefect 0.10.1 for the correction"}, "notes": ["Charges from +3 to −1 were calculated, in a supercell of 84 atoms whose images lie 9.7 Å apart. There, at one mean-value k-point, away from Γ, VASP relaxed 21 defect structures with PBEsol, and then, with r²SCAN, the best at each charge that the defect held. A relaxation stops, often at its first step in the second functional, once it is predicted to gain under 4 meV more in the first or 8 meV in the second, and that gain is counted. One that runs out of steps may have up to 50 meV left. The size correction (after Kumagai and Oba) uses a static permittivity of 11 to 24 by axis.", "The remaining notes are on the crystal's structure and ground state.", "In our tests on oxides and fluorides of Cu or Ag that is beyond divalent, the gap in r²SCAN was typically 45 to 65% narrower than HSE06's, which may itself be too wide."], "caution": "Some of these results are doubtful; see the notes after them.", "structure": {"origin_choice": 2, "cell": {"a": 5.368, "c": 9.313}, "sites": [["Cu", "8c", 0, 0, 0], ["Mg", "4b", 0, 0.25, 0.625], ["O", "16f", 0.1569, 0.0468, 0.8272]], "relaxed_in": "r²SCAN", "starting_structure": "a calculated one from the Alexandria database"}, "values": {"stable_charges": null, "transition_levels": null}, "ground_state": {"method": "r²SCAN", "program": "our DFT code", "energy_above_hull_meV_per_atom": 12, "magnetic_order": "none"}, "notes_on_the_results": {"notes": ["VASP then ran HSE06 on six of the defect's structures and on the perfect cell, with the atoms held. Those are the states that were stable in r²SCAN or might become so, with any other spin that lay lowest in PBEsol but that neither of the two could hold, and the hybrid hasn't tested any other charge. The valence-band top is the perfect cell's highest level, moved by r²SCAN's step from its k-point to the true top, and the gap of 2.1 eV is HSE06's by our DFT code.", "Its levels in HSE06 aren't settled, since not every run finished soundly.", "Counting from the valence-band top, the study from r²SCAN's energies, in the same gap, has (+3/+1) at 0.16 eV; (+1/0) at 1.17 eV.", "These further numbers aren't settled. Another state at a charge of +3 isn't counted, since a carrier is held only weakly or loosely, and a distortion that wasn't calculated might trap it. If it is counted, then by HSE06's own states, at +3, +2, +1 and 0, (+3/+1) lies 0.10 eV above the valence-band top, (+1/0) lies 0.38 eV above the valence-band top and the uncounted state at a charge of +3 misses being stable by 0.22 eV. The energy of so spread a hole depends on the cell. At its one k-point, the perfect crystal's highest filled level lies 0.07 eV below the valence-band top, and the hole gains up to 0.16 eV by exchange with itself."], "on_the_method": {"known_error": "This sort of defect wasn't checked systematically, but donors' levels deeper than 0.1 eV were 0.3 eV from measured ones on average, and anion vacancies' 0.5 eV."}}, "run_times": {"this_property": ["Our DFT code, r²SCAN single point (14 atoms, 75 k-points): 3 s on 4 vCPUs (AMD EPYC).", "Our DFT code, HSE06 single point with band energies (14 atoms, 5×5×5 k-mesh, bands at 1 k-point): 47 s on 16 vCPUs (Intel Xeon).", "Our DFT code, r²SCAN single point with band energies (14 atoms, 128 k-points, bands at 4 k-points): 4 s on 4 vCPUs (AMD EPYC).", "Our DFT code, r²SCAN DFPT Γ-point phonons, permittivity and Born charges with their ground state (14 atoms, 6×6×6 k-mesh, further k-points of its own for the field's response): 47 s on 16 vCPUs (AMD EPYC).", "pydefect, finite-size charge corrections, 28 runs: 2 to 3 s each on 4 vCPUs, summing to 64 s.", "Its runs, timed or not, include those on the perfect crystal, and the semilocal search for the defect's structures."]}}